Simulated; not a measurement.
{"formula": "Pd5AgAs2", "space_group": "Immm", "property": "orbital make-up of the electronic states", "method": {"name": "r²SCAN, with Löwdin's projections of the states", "program": "our DFT code", "known_error": "In our tests on 61 crystals, our DFT code and VASP agreed within 0.05 eV on a centre and 1 point on a share nine times in ten, but another choice of orbitals often changes a share by 10 to 60% of itself, and typically moves a centre by 0.1 eV, or by 0.3 for an early metal's d and 0.7 for a metal's p."}, "notes": ["Our DFT code projects the states on free atoms' orbitals, made orthogonal by Löwdin's method, and our own script averages over energy, so counts and shares are approximate.", "A shell's centre is the mean energy of the middle 80% of its filled states, over all its element's atoms, and its marks are the means around their 10% and 90% points. Its count includes its share of the bonds, so a formally empty shell has one too.", "Energies are from the Fermi level, and states are counted down to −12 eV, or −17 for As 4s and As 4p. A shell may have gaps between its marks, so its centre is a mean and needn't be a level. Weight in a distant band can pull a mark far out, and the centre too.", "Densities of states are of both spins, and are converged to about 5%, except beside narrow peaks and in dips. Those at the Fermi level are averaged over about 0.1 eV, so beside a steep edge they take in its tail.", "The rest of the states lies in shells that aren't named, such as most elements' outer s, or in no orbital, as between the atoms. Most metals' empty p shells aren't projected on, so their neighbours' counts and shares take in part of that weight."], "caution": "The crystal's structure or ground state is in some doubt; see the notes after the results.", "values": {"filled_shells": {"Pd 4d": {"electrons_per_atom": 9.2, "centre_eV": -3.03, "lower_mark_eV": -5.2, "upper_mark_eV": -1.3}, "Ag 4d": {"electrons_per_atom": 9.9, "centre_eV": -4.13, "lower_mark_eV": -5.0, "upper_mark_eV": -2.4}, "As 4s": {"electrons_per_atom": 1.6, "centre_eV": -11.99, "lower_mark_eV": -12.9, "upper_mark_eV": -4.9}, "As 4p": {"electrons_per_atom": 3.4, "centre_eV": -4.63, "lower_mark_eV": -6.4, "upper_mark_eV": -0.6}}, "states_at_the_fermi_level_per_eV_per_atom": 0.43, "mean_states_per_eV_per_atom_in_ranges_from_the_fermi_level": {"−1.5 to 0 eV": 0.7, "−0.3 to 0 eV": 0.54, "0 to 0.3 eV": 0.35, "0 to 1.5 eV": 0.38}, "shares_at_the_fermi_level_percent": {"Pd 4d": 48, "As 4p": 32, "As 4s": 4, "Ag 4d": 2, "the rest": 15}, "states_at_the_fermi_level_per_eV_per_atom_of_its_element": {"Pd 4d": 0.33, "Ag 4d": 0.065, "As 4s": 0.064, "As 4p": 0.55}}, "structure": {"cell": {"a": 3.74, "b": 6.003, "c": 11.81}, "sites": [["Pd", "2a", 0, 0, 0], ["Pd", "8l", 0, 0.2528, 0.3678], ["Ag", "2d", 0.5, 0, 0.5], ["As", "4i", 0, 0, 0.2061]], "relaxed_in": "r²SCAN", "starting_structure": "a calculated one from the Alexandria database"}, "ground_state": {"method": "r²SCAN", "program": "our DFT code", "energy_above_hull_meV_per_atom": 60, "magnetic_order": "none"}, "notes_on_the_results": {"notes": ["Within 1.5 eV of the Fermi level the density of states, per eV and atom and averaged over about 0.1 eV, is highest (1.52) at the lower end of that range. Within 1.5 eV of the Fermi level it is lowest (0.33) at +0.20 eV.", "The remaining notes are on the crystal's structure and ground state.", "The crystal's relaxation moved far from the starting structure."]}, "run_times": {"this_property": ["Our DFT code, r²SCAN single point with density of states (8 atoms, 10×10×10 k-mesh, 18×18×18 k-mesh for the density of states): 47 s on 16 vCPUs (AMD EPYC)."]}}